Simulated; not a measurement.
{"film": "Ru", "face": "Ru(0001)", "precursor": "Ru(acac)2(CO)2", "co_reactants": ["H2O"], "abbreviations": {"Hacac": "acetylacetone (enol), C5H8O2", "acac": "acetylacetonate, C5H7O2"}, "about": "A calculated cycle of thermal atomic layer deposition (ALD), in growth on one face of the film itself, so it says nothing of nucleation on another material. Its values are calculated, and use a measurement only where they say so. The precursor and the process may never have been tried, and volatility wasn't calculated. * marks an adsorbed species, (g) a gas and (s) a solid. Formulas show which atoms are joined, and no multiple bonds.", "caveat": "In rev-vdW-DF2's tests of this slab with Cl, CO and an adatom, a finer k-mesh than the energies' moved an energy of adsorption by up to 0.01 eV (0.5%), a wider cell (where the site was the same) by 0.01 eV (0.6%), and more held layers by 0.07 eV (3.3%), where the percentages are of those energies' mean size.", "series": ["Thermal ALD on Ru(0001) with H2O, in which the metal's precursor changes", "Thermal ALD on Ru(0001) from Ru(acac)2(CO)2, in which the co-reactant changes", "Thermal ALD from Ru(acac)2(CO)2 and H2O, in which the film or its face changes"], "conditions": "Ru(acac)2(CO)2 at 10 Pa for 2 s, then H2O at 100 Pa for 10 s, each followed by 5 s in vacuum.", "method": {"slab": "The slab was cut from the crystal at rev-vdW-DF2's lattice (a = 2.711, c = 4.276 Å), and is 6.4 Å thick, with its lowest 50% of atoms held.", "dft": "Plane-wave PAW DFT in our DFT code. Each adsorbed fragment and each step was calculated alone on a slab about 11 to 14 Å wide. Learned potentials proposed poses and paths, and rev-vdW-DF2 gave the structures and the adsorbates' harmonic vibrations. r²SCAN+rVV10, optB88-vdW and RPBE are single points on those. optB88-vdW is close kin to rev-vdW-DF2, so their agreement shows little. RPBE has no dispersion, and can leave a molecule unbound on those structures, which acts as a false barrier to its landing, so its kinetics means little for bulky precursors.", "network": "The steps were listed by rule: the loss of each ligand, the scissions of small fragments, chosen transfers of H and of ligands, and the ways to volatile products. A step outside that list may be faster. A metal complex or silane that any of our cycles doses is taken only in the pose in which it lands, even where a step makes it on the face. Some have a form that is lower by 0.2 to about 2 eV, so such a step can be far too slow. A larger ligand breaks down only by the one or two routes that a rough search with the learned potential PET-MAD found easiest, and takes H in one order. That choice matters: for one Ru precursor, adding other cycles' carbon fragments cut the growth 7 to 600 times, and the precursor's own deposition thousands of times.", "rates": "Harmonic transition-state theory, on the adsorbates' own modes less a saddle's lowest, with those under 50 cm⁻¹ raised to that, and ideal gases with their full entropy. There's no tunnelling, and equivalent paths count once. Diffusion and a molecule's landing in its adsorbed state are assumed to have no barrier. An atom joins or leaves a solid, with no barrier, as a bare adatom. On a flat face a lone one usually lies well above the solid, so the last ligand may leave more easily at a real step or island. A metal atom can also do so with one of the face's O, as at a kink, and in a further run with one halogen. Either can give etching, which may or may not be real. Where DFT's layers of a compound film's own elements, or of Al or Zn, gather into islands, atoms also pass straight between those and the solids, which can speed etching as well as growth, though a step's values are a lone adatom's. Other atoms first have to leave theirs.", "simulation": "Our own mean-field rate equations, with 15 sites a nm² and nothing fitted to measurements, ran from the clean face for up to 100 cycles. Residues can go on building up for thousands, so even a growth that isn't marked as still changing may later fall, or stop. By-products never return, one with a metal, Si or B but no C or H leaves no faster than its vapour pressure in that functional allows (where it isn't also a reactant, and the calculated solids and 100 Pa of O2 can make it up; RPBE's is often many powers of ten above the others', and can give false etching), and the face keeps its structure. In a cycle, residues stay on top and block the face, and a solid that their chemical potentials favour is only noted. The precursor was also run by itself, on the steps that all its cycles on this face share, and once more with its metal's carbides, nitrides, oxides and phosphides free to grow and one atomic layer of the film within reach. Any carbon of its own can also become graphite, with no barrier, in a third such run, and in no other. In those three its own O, and its N except on a nitride, are crowded as its other fragments are. No other solid has a surface of its own, so the model can miss the growth of an oxide that ends a real window. The cycles ended sooner only where they repeated exactly, or were very slow to integrate. Any others are marked as still changing if their deposit varied by over 5% plus 0.005 atoms a nm² in the last 30, unless they swing. A swing's mean can depend on the time steps. Bare foreign adatoms that are under 1e-20 a site name no solid, unless the face also holds islands of them, or bare carbon chains.", "crowding": "A fragment's binding weakens as in DFT's layers of it, or of one with the same two or more atoms other than H, and steeply beyond the densest, which a small cell can make too sharp for a large ligand. Any other, and NH3, is raised by the layer's spreading pressure times its van der Waals footprint, and if it's volatile by at most its binding. Any attraction in DFT's layers is left out, unless single atoms gather into islands. A gas with a calculated vapour pressure counts as volatile above 1e-4 Pa, a sharp switch that can itself start or stop the growth. Only this cycle's own layers lend their curves, so another cycle on this face may crowd the same fragment differently. A molecule that may lie on top of the layer takes almost no room, so one that evaporates slowly can pile up past a layer. A metal complex's saddle is raised as its reactants are, and any other by the mean of its two sides. There are no hydrogen bonds between unlike species, so NH3 and H2O are hindered too much. In 5678 of our rev-vdW-DF2 calculations of a fragment or a saddle in a layer of another, made after this rule was chosen, the mean rise was 0.52 eV, and 0.80 eV by this rule, whose mean error was 0.50 eV (77% of the rises' mean size). 40% of those layers were of O, CO, Cl or F, and 75% on pure metals. A full layer can jam, since a step's products need their whole size in it, which can give a false lack of growth. Growth can be very sensitive to those sizes: making one residue 7% smaller cut one cycle's a hundredfold, and giving fragments that differ only in H their own sizes, in place of one, moved some onsets by over 200 K, in several functionals alike. The model also assumes that H crowds only H, that bare metal atoms crowd only each other, that a co-reactant's own O, N, halogen, Si, B, Al or Zn species crowd only each other (but for O beside a halide or oxide precursor), and that all the rest crowd each other. In DFT's layers those groups do crowd each other. The assumption stands in for a real layer's defects and for reactions on top of it, so the groups' amounts can add up to more than a real face holds. One further run has a single group. Where a layer was calculated in two cells, and its lone fragment binds more strongly in the wider one than in the narrower, that gain is left out, as is any smaller repulsion."}, "checks_against_measurements": ["This model missed our pass mark against published processes (70% of each outcome right, and temperatures within 50 K, better than guessing their median and 75% in order). So did an earlier version, whose cases guided its changes. It ran at its own doses, on flat faces, and is fitted to no case, but wasn't built blind to any. Growth counted, self-limited or not, at any temperature that the paper tried, unless one foreign solid stayed favoured. The figures are rev-vdW-DF2's. Its new cases are too few for a pass. Of 6 processes that grew the metal, it grew it in 3, but all of those are just old cases with one more dose. In 6 that grew an oxide or a nitride, it grew no metal, but nothing else either. For 7 precursors, its temperatures of decomposition were a mean 219 K from the published ones (42% of the absolute temperature; +162 K with its sign), or 120 K (23%; +40 K) if their carbon can become graphite, against 85 K for guessing their median. Many of the published ones are only upper bounds, and one is disputed. On the old cases, which are no test of the changes, it grew the metal in 19 of the 24 that did (RPBE in 4, and rev-vdW-DF2 in 2 if every adsorbate crowds every other), and wrongly in 3 of the 11 that didn't. It was off by 78 K (16%; +58 K) in 18 lowest reported temperatures of growth, against 47 K for guessing, and by 267 K (50%; +255 K) in 8 of decomposition, or 126 K (24%; +37 K) with graphite, against 86 K. Temperatures outside 50 to 650 °C count as those ends, and without graphite 9 of the 15 precursors didn't decompose below 650 °C. Most of the processes that grew the metal burn the ligands of Ru, Rh or Ir, and none confirms the model's growth from a chloride, or of a silicide or an aluminide.", "Against the tabulated enthalpies of 26 whole reactions of 12 precursors (halides, carbonyls and RuO₄), for each molecule of precursor, the mean absolute error was 1.57 eV (47% of the mean size) in rev-vdW-DF2, 1.59 (47%) in r²SCAN+rVV10, 1.94 (57%) in optB88-vdW and 1.76 (52%) in RPBE. Every one was too far uphill in every method, so the methods' spread doesn't show this error. VASP repeated three of them in all but RPBE, and was a further 0.05 to 0.36 eV uphill (2% to 13% of the error). In rev-vdW-DF2, 93 differences between them of over 0.3 eV (5.1 on average) were 15% off, and 95% had the right sign. So rev-vdW-DF2 missed our pass mark (0.5 eV and 15%). For 3 that burn two precursors' ligands, the mean absolute error was 5.53 eV (8.9% of the mean size) in rev-vdW-DF2, 4.46 (7.1%) in r²SCAN+rVV10, 5.67 (9.1%) in optB88-vdW and 4.88 (7.8%) in RPBE. So rev-vdW-DF2 missed our pass mark (the same).", "Against 15 barriers of small molecules on Ru, Rh, Ir and NiAl, derived from measurements (three are those of functionals that match molecular beams, one of them RPBE), the mean absolute error was 0.41 eV (46% of the mean size) in rev-vdW-DF2, 0.50 (55%) in r²SCAN+rVV10, 0.35 (39%) in optB88-vdW and 0.16 (18%) in RPBE. On average rev-vdW-DF2 put the 7 from the gas 0.56 eV (77%) too low, the 5 splittings on the surface 0.29 eV (31%) too low and the 3 recombinations 0.28 eV (22%) too high. In rev-vdW-DF2, 29 differences between them of over 0.2 eV (0.87 on average) were 58% off, and 86% had the right sign. So rev-vdW-DF2 missed our pass mark (0.2 eV and 25%, with differences under 50% off and 85% right in sign). RPBE met it. Trends between faces are barely tested. No measured case had a halogen, a precursor or a large ligand, or was on Mo or a silicide.", "Against 9 binding energies of H, O and small molecules on Ru, Rh and Ir, derived from measurements, the mean absolute error was 0.33 eV (29% of the mean size) in rev-vdW-DF2, 0.49 (43%) in r²SCAN+rVV10, 0.33 (29%) in optB88-vdW and 0.29 (25%) in RPBE. In rev-vdW-DF2, all of them were too strong. RPBE's error is mostly that of NH₃ and two alkanes, which it binds too weakly or not at all. In rev-vdW-DF2, 7 differences between them of over 0.2 eV (0.61 on average) were 25% off, and 100% had the right sign. So rev-vdW-DF2 missed our pass mark (0.2 eV and 25%, with differences under 50% off and 85% right in sign). Trends between faces are barely tested. No measured case had a halogen, a precursor or a large ligand, or was on Mo or a compound."], "this_network": {"fragments": 59, "steps": {"with a saddle": 88, "with no saddle on their lowest proposed path": 3, "with an estimated top": 1}, "layers": 11}, "how_steps_are_given": "Each functional's list is the reaction energy and the barrier (electronic, in eV), and log10 of the rate constant per second at 200, 300 and 400 °C. All are for the bare face, and count from reactants that lie apart, so crowding changes them. A rate is the constant times each reactant's coverage, and a landing's is for one site at its dose's pressure. The bonds and the prefactor are rev-vdW-DF2's, and the prefactor goes with the electronic barrier at 300 °C. The lists of fastest steps rank only scissions, chosen transfers and desorption, and not additions or most other reverse steps, which may be faster.", "cycle": {"simulation": "rev-vdW-DF2's at 350 °C", "outcome": "self-limited growth", "its last cycle's balance for each Ru atom, to two figures, without traces but with side reactions, which an endless supply of gas can make huge": "Ru(acac)2(CO)2(g) + 11 H2O(g) → Ru(s) + 5.3 CO2(g) + 6.7 CO(g) + 18 H2(g)", "route": "One closed route along that cycle's net flows, for one unit of Ru. Others run beside it, so its net reaction needn't be the balance.", "net": {"reaction": "Ru(acac)2(CO)2(g) + 6 H2O(g) → Ru(s) + 12 CO(g) + 13 H2(g)", "electronic energy, and free energy at 200, 300 and 400 °C with each gas at 1 bar, in eV": {"rev-vdW-DF2": [18.61, 3.61, 1.15, -1.32], "r²SCAN+rVV10": [20.65, 5.65, 3.19, 0.71], "optB88-vdW": [17.8, 2.8, 0.34, -2.14], "RPBE": [16.16, 1.16, -1.3, -3.77]}, "agreement": "The functionals disagree on the sign at 300 °C, where they differ by up to 4.49 eV, or 300% of its mean size.", "by_other_methods": {"about": "Enthalpy at 298 K, partly from measurement. The gases and the solid's free atoms are in each method, in Gaussians, with rev-vdW-DF2's vibrations. The atoms condense by their elements' measured enthalpies of sublimation (CRC Handbook, 2000), and a compound forms from its elements in rev-vdW-DF2. It has no spin–orbit coupling, whose lowering of a heavy atom would put deposition further downhill. No rate or simulation uses it. Against the tabulated enthalpies of 12 reductions of gaseous halides and oxides by H₂, the mean absolute error was 0.46 eV (20% of the mean size) in ωB97M-V, 0.55 (23%) in ωB97M(2) and 0.35 (15%) in CCSD(T). So ωB97M-V missed our pass mark (0.5 eV and 15%). On the 26 reactions by which the slabs' methods were checked, the mean absolute error was 0.72 eV (21% of the mean size) in ωB97M-V, 0.85 (25%) in ωB97M(2) and 0.32 (9.4%) in CCSD(T). On the 3 that burn ligands, the mean absolute error was 1.68 eV (2.7% of the mean size) in ωB97M-V, 1.68 (2.7%) in ωB97M(2) and 0.32 (2.1%) in CCSD(T) (on the 1 that gave a value). No scored case had Rh or Ir.", "enthalpy_at_25_°C_eV": {"CCSD(T)": 12.43, "ωB97M-V": 12.82, "ωB97M(2)": 13.1}}}, "doses": [{"dose": "Ru(acac)2(CO)2", "sum": "Ru(acac)2(CO)2(g) + 6 O* → Ru(s) + 12 CO(g) + 7 H2(g)", "steps": [{"step": "Ru(acac)2(CO)2(g) → Ru(acac)2(CO)2*", "rev-vdW-DF2": [-2.88, 0.0, 3.6, 3.6, 3.6], "r²SCAN+rVV10": [-3.7, 0.0, 3.6, 3.6, 3.6], "optB88-vdW": [-2.76, 0.0, 3.6, 3.6, 3.6], "RPBE": [0.52, 0.52, -9.6, -8.7, -8.1]}, {"step": "Ru(acac)2(CO)2* → Ru(CH3C(O)CHC(CH2)O)(acac)(CO)2* + H*", "rev-vdW-DF2": [-1.63, 0.04, 13.0, 13.1, 13.1], "r²SCAN+rVV10": [-1.8, 0.05, 13.0, 13.1, 13.1], "optB88-vdW": [-1.52, 0.07, 13.0, 13.0, 13.0], "RPBE": [-0.78, 0.06, 13.0, 13.0, 13.1], "bonds_at_the_saddle": "C–H 1.41 Å", "log10_prefactor": 13.4}, {"step": "Ru(CH3C(O)CHC(CH2)O)(acac)(CO)2* → Ru(acac)(CO)2* + CH3C(O)CHC(CH2)O*", "note": "Its lowest proposed path had no saddle. Any further barrier is the height of a pose on that path over the lowest one.", "rev-vdW-DF2": [-0.63, 0.51, 7.4, 8.4, 9.0], "r²SCAN+rVV10": [-0.58, 0.58, 6.7, 7.7, 8.5], "optB88-vdW": [-0.45, 0.52, 7.3, 8.3, 8.9], "RPBE": [-0.52, 0.57, 6.7, 7.8, 8.5], "log10_prefactor": 12.8}, {"step": "Ru(acac)(CO)2* → Ru(acac)(CO)* + CO*", "rev-vdW-DF2": [0.14, 0.37, 10.6, 11.3, 11.9], "r²SCAN+rVV10": [0.18, 0.37, 10.5, 11.3, 11.8], "optB88-vdW": [-0.04, 0.27, 11.5, 12.1, 12.5], "RPBE": [-0.89, 0.07, 13.0, 13.1, 13.1], "bonds_at_the_saddle": "Ru–C 2.89 Å", "log10_prefactor": 14.5}, {"step": "Ru(acac)(CO)* → Ru(acac)* + CO*", "rev-vdW-DF2": [0.16, 0.18, 10.5, 10.7, 10.9], "r²SCAN+rVV10": [0.18, 0.18, 11.6, 11.6, 11.6], "optB88-vdW": [0.14, 0.27, 9.5, 9.9, 10.2], "RPBE": [0.0, 0.83, 3.6, 5.0, 6.0], "bonds_at_the_saddle": "Ru–C 2.34 Å", "log10_prefactor": 12.3}, {"step": "Ru(acac)* → Ru(CH3C(O)CHC(CH2)O)* + H*", "rev-vdW-DF2": [-0.72, 0.23, 10.7, 10.9, 11.0], "r²SCAN+rVV10": [-0.91, 0.08, 12.4, 12.2, 12.1], "optB88-vdW": [-0.56, 0.43, 8.6, 9.2, 9.5], "RPBE": [0.11, 1.06, 1.9, 3.6, 4.8], "bonds_at_the_saddle": "C–H 1.39 Å", "log10_prefactor": 12.9}, {"step": "Ru(CH3C(O)CHC(CH2)O)* → Ru* + CH3C(O)CHC(CH2)O*", "rev-vdW-DF2": [-0.05, 0.51, 7.1, 8.0, 8.7], "r²SCAN+rVV10": [-0.1, 0.51, 7.1, 8.0, 8.7], "optB88-vdW": [0.04, 0.51, 7.1, 8.0, 8.7], "RPBE": [0.18, 0.55, 6.7, 7.7, 8.4], "bonds_at_the_saddle": "Ru–O 2.33 Å", "log10_prefactor": 12.5}, {"step": "CH3C(O)CHC(CH2)O* → CH2C(O)CHC(CH2)O* + H*", "times": "2", "rev-vdW-DF2": [-0.6, 0.17, 11.9, 12.1, 12.2], "r²SCAN+rVV10": [-0.65, 0.18, 11.8, 12.0, 12.1], "optB88-vdW": [-0.53, 0.25, 11.0, 11.3, 11.5], "RPBE": [-0.47, 0.27, 10.9, 11.2, 11.4], "bonds_at_the_saddle": "C–H 1.44 Å", "log10_prefactor": 13.5}, {"step": "CH2C(O)CHC(CH2)O* → CH2C(O)CHC(CH)O* + H*", "times": "2", "rev-vdW-DF2": [0.43, 0.96, 4.6, 6.2, 7.2], "r²SCAN+rVV10": [0.42, 0.98, 4.4, 6.0, 7.1], "optB88-vdW": [0.56, 1.09, 3.3, 5.0, 6.3], "RPBE": [0.59, 1.13, 2.9, 4.7, 6.0], "bonds_at_the_saddle": "C–H 1.65 Å", "log10_prefactor": 14.6}, {"step": "CH2C(O)CHC(CH)O* → CH2C(O)CHC(C)O* + H*", "times": "2", "rev-vdW-DF2": [-0.2, 0.45, 9.4, 10.1, 10.6], "r²SCAN+rVV10": [-0.29, 0.41, 9.9, 10.5, 10.9], "optB88-vdW": [-0.16, 0.5, 8.9, 9.7, 10.2], "RPBE": [-0.2, 0.45, 9.4, 10.1, 10.5], "bonds_at_the_saddle": "C–H 1.62 Å", "log10_prefactor": 14.0}, {"step": "CH2C(O)CHC(C)O* → CH2C(CH)O* + CCO*", "times": "2", "rev-vdW-DF2": [0.13, 0.92, 5.1, 6.7, 7.9], "r²SCAN+rVV10": [0.21, 1.06, 3.6, 5.5, 6.9], "optB88-vdW": [0.12, 0.91, 5.2, 6.8, 8.0], "RPBE": [-0.25, 0.66, 7.9, 9.1, 9.9], "bonds_at_the_saddle": "C–C 1.93 Å", "log10_prefactor": 14.9}, {"step": "CH2C(CH)O* → CH2C(C)O* + H*", "times": "2", "rev-vdW-DF2": [-0.27, 0.37, 10.2, 10.7, 11.1], "r²SCAN+rVV10": [-0.33, 0.36, 10.3, 10.8, 11.2], "optB88-vdW": [-0.23, 0.41, 9.7, 10.3, 10.8], "RPBE": [-0.22, 0.41, 9.7, 10.3, 10.8], "bonds_at_the_saddle": "C–H 1.61 Å", "log10_prefactor": 14.0}, {"step": "CH2C(C)O* → CCO* + CH2*", "times": "2", "rev-vdW-DF2": [-0.27, 0.54, 8.8, 9.7, 10.3], "r²SCAN+rVV10": [-0.24, 0.63, 7.9, 9.0, 9.7], "optB88-vdW": [-0.24, 0.61, 8.1, 9.1, 9.8], "RPBE": [-0.49, 0.41, 10.3, 10.9, 11.3], "bonds_at_the_saddle": "C–C 1.91 Å", "log10_prefactor": 14.5}, {"step": "CH2* → CH* + H*", "times": "2", "rev-vdW-DF2": [-0.59, 0.07, 12.9, 12.9, 13.0], "r²SCAN+rVV10": [-0.65, 0.06, 13.0, 13.0, 13.0], "optB88-vdW": [-0.57, 0.08, 12.7, 12.8, 12.8], "RPBE": [-0.55, 0.07, 12.8, 12.9, 12.9], "bonds_at_the_saddle": "C–H 1.50 Å", "log10_prefactor": 13.5}, {"step": "Ru* → Ru(s)", "reaction_energy_eV": {"rev-vdW-DF2": -1.34, "r²SCAN+rVV10": -1.37, "optB88-vdW": -1.26, "RPBE": -1.24}}, {"step": "CCO* → CO* + C*", "times": "10", "rev-vdW-DF2": [-0.63, 0.38, 9.0, 9.6, 10.0], "r²SCAN+rVV10": [-0.81, 0.31, 9.7, 10.2, 10.6], "optB88-vdW": [-0.62, 0.43, 8.4, 9.2, 9.7], "RPBE": [-0.59, 0.44, 8.4, 9.1, 9.6], "bonds_at_the_saddle": "C–C 1.76 Å", "log10_prefactor": 13.0}, {"step": "CO* → CO(g)", "times": "12", "rev-vdW-DF2": [2.03, 2.03, -5.3, -1.7, 0.8], "r²SCAN+rVV10": [2.22, 2.22, -7.3, -3.4, -0.6], "optB88-vdW": [1.99, 1.99, -4.8, -1.3, 1.1], "RPBE": [1.65, 1.65, -1.2, 1.7, 3.7], "log10_prefactor": 16.2}, {"step": "CH* + C* → CHC*", "times": "6", "rev-vdW-DF2": [0.3, 1.35, -1.4, 1.1, 2.9], "r²SCAN+rVV10": [0.41, 1.48, -2.8, 0.0, 1.9], "optB88-vdW": [0.32, 1.36, -1.5, 1.1, 2.8], "RPBE": [0.26, 1.31, -0.9, 1.5, 3.2], "bonds_at_the_saddle": "C–C 2.12 Å", "log10_prefactor": 13.0}, {"step": "CHC* → C2* + H*", "times": "6", "rev-vdW-DF2": [0.48, 1.31, 0.7, 2.9, 4.5], "r²SCAN+rVV10": [0.42, 1.31, 0.7, 2.9, 4.5], "optB88-vdW": [0.52, 1.35, 0.3, 2.6, 4.2], "RPBE": [0.55, 1.37, 0.0, 2.4, 4.0], "bonds_at_the_saddle": "C–H 1.60 Å", "log10_prefactor": 14.4}, {"step": "C2* + O* → CCO*", "times": "6", "rev-vdW-DF2": [0.15, 2.1, -9.1, -5.2, -2.5], "r²SCAN+rVV10": [0.38, 2.34, -11.6, -7.3, -4.2], "optB88-vdW": [0.06, 2.11, -9.2, -5.3, -2.5], "RPBE": [-0.3, 2.02, -8.3, -4.5, -1.9], "bonds_at_the_saddle": "C–O 1.78 Å", "log10_prefactor": 13.3}, {"step": "C* + H* → CH*", "times": "4", "rev-vdW-DF2": [-0.05, 0.79, 4.9, 6.4, 7.5], "r²SCAN+rVV10": [0.04, 0.86, 4.2, 5.8, 7.0], "optB88-vdW": [-0.11, 0.79, 5.0, 6.4, 7.5], "RPBE": [-0.12, 0.78, 5.1, 6.6, 7.6], "bonds_at_the_saddle": "C–H 1.62 Å", "log10_prefactor": 13.4}, {"step": "2 H* → H2*, with no saddle by assumption", "times": "7", "note": "Many starts of H2* fell apart as they relaxed on the learned potential PET-MAD, so the simulation lets it split and rejoin with no saddle, beside any path that has one. DFT didn't test that.", "reaction_energy_eV": {"rev-vdW-DF2": 0.71, "r²SCAN+rVV10": 0.77, "optB88-vdW": 0.67, "RPBE": 0.66}}, {"step": "H2* → H2(g)", "times": "7", "rev-vdW-DF2": [0.52, 0.52, 9.1, 9.9, 10.5], "r²SCAN+rVV10": [0.69, 0.69, 7.3, 8.5, 9.3], "optB88-vdW": [0.44, 0.44, 9.9, 10.6, 11.1], "RPBE": [0.28, 0.28, 11.6, 12.0, 12.3], "log10_prefactor": 14.5}]}, {"dose": "H2O", "sum": "6 H2O(g) → 6 H2(g) + 6 O*", "steps": [{"step": "H2O(g) → H2O*", "times": "6", "rev-vdW-DF2": [-0.61, 0.0, 5.3, 5.2, 5.2], "r²SCAN+rVV10": [-0.74, 0.0, 5.3, 5.2, 5.2], "optB88-vdW": [-0.61, 0.0, 5.3, 5.2, 5.2], "RPBE": [-0.17, 0.0, 4.6, 4.5, 4.5]}, {"step": "H2* → H2(g)", "times": "6", "values": "as above"}, {"step": "H2O* + O* → 2 OH*", "times": "6", "rev-vdW-DF2": [0.2, 0.53, 7.3, 8.0, 8.6], "r²SCAN+rVV10": [0.18, 0.61, 6.5, 7.4, 8.0], "optB88-vdW": [0.21, 0.54, 7.2, 8.0, 8.6], "RPBE": [0.39, 0.57, 6.9, 7.7, 8.3], "bonds_at_the_saddle": "O–H 1.30 Å, H–O 1.16 Å", "log10_prefactor": 12.7}, {"step": "OH* → H* + O*", "times": "12", "rev-vdW-DF2": [-0.73, 0.91, 4.6, 6.1, 7.1], "r²SCAN+rVV10": [-0.81, 0.96, 4.0, 5.6, 6.7], "optB88-vdW": [-0.7, 0.94, 4.3, 5.8, 6.8], "RPBE": [-0.67, 0.95, 4.2, 5.7, 6.8], "bonds_at_the_saddle": "O–H 1.33 Å", "log10_prefactor": 14.1}, {"step": "2 H* → H2*, with no saddle by assumption", "times": "6", "values": "as above"}]}]}, "competing_reactions": {"fastest_steps_of_each_reactant_and_ligand": {"Ru(acac)2(CO)2*": [{"step": "Ru(acac)2(CO)2* → Ru(CH3C(O)CHC(CH2)O)(acac)(CO)2* + H*", "values": "as above"}, {"step": "Ru(acac)2(CO)2* → Ru(acac)2(CO)* + CO*", "rev-vdW-DF2": [-1.41, 0.1, 11.3, 11.6, 11.8], "r²SCAN+rVV10": [-1.51, 0.24, 9.8, 10.4, 10.8], "optB88-vdW": [-1.33, 0.02, 12.2, 12.3, 12.4], "RPBE": [-0.73, 0.04, 12.0, 12.2, 12.3], "bonds_at_the_saddle": "Ru–C 2.38 Å", "log10_prefactor": 12.5}, {"step": "Ru(acac)2(CO)2* → Ru(acac)(CO)2* + acac*", "note": "Its top is the highest of several saddles.", "rev-vdW-DF2": [-1.73, 0.7, 5.7, 7.0, 8.0], "r²SCAN+rVV10": [-1.67, 0.76, 5.0, 6.5, 7.6], "optB88-vdW": [-1.52, 0.62, 6.5, 7.7, 8.6], "RPBE": [-0.88, 0.78, 4.8, 6.3, 7.4], "bonds_at_the_saddle": "Ru–O 2.09 Å", "log10_prefactor": 13.2}, {"step": "Ru(acac)2(CO)2* → Ru(acac)2(CO)2(g)", "rev-vdW-DF2": [2.88, 2.88, -10.0, -4.5, -0.7], "r²SCAN+rVV10": [3.7, 3.7, -18.8, -11.7, -6.8], "optB88-vdW": [2.76, 2.76, -8.8, -3.5, 0.2], "RPBE": [-0.52, 0.0, 13.0, 13.1, 13.1], "log10_prefactor": 20.8}], "H2O*": [{"step": "acac* + H2O* → Hacac* + OH*", "rev-vdW-DF2": [0.06, 0.18, 10.8, 11.0, 11.0], "r²SCAN+rVV10": [0.05, 0.17, 11.0, 11.1, 11.1], "optB88-vdW": [0.06, 0.16, 11.0, 11.1, 11.2], "RPBE": [0.2, 0.3, 9.6, 9.9, 10.2], "bonds_at_the_saddle": "O–H 1.17 Å, O–H 1.26 Å", "log10_prefactor": 12.6}, {"step": "H2O* → H2O(g)", "rev-vdW-DF2": [0.61, 0.61, 9.0, 9.9, 10.6], "r²SCAN+rVV10": [0.74, 0.74, 7.6, 8.8, 9.6], "optB88-vdW": [0.61, 0.61, 9.0, 10.0, 10.6], "RPBE": [0.17, 0.17, 13.0, 13.1, 13.1], "log10_prefactor": 15.3}, {"step": "H2O* + O* → 2 OH*", "values": "as above"}], "acac*": [{"step": "acac* → CH3C(O)CHC(CH2)O* + H*", "rev-vdW-DF2": [-0.54, 0.24, 12.0, 12.2, 12.4], "r²SCAN+rVV10": [-0.72, 0.12, 13.0, 13.1, 13.1], "optB88-vdW": [-0.45, 0.34, 11.0, 11.4, 11.7], "RPBE": [-0.41, 0.34, 11.0, 11.4, 11.7], "bonds_at_the_saddle": "C–H 1.43 Å", "log10_prefactor": 14.4}, {"step": "acac* + H2O* → Hacac* + OH*", "values": "as above"}], "CO*": [{"step": "CO* → CO(g)", "values": "as above"}, {"step": "CO* → C* + O*", "rev-vdW-DF2": [-0.25, 2.03, -8.7, -5.1, -2.5], "r²SCAN+rVV10": [-0.44, 2.07, -9.1, -5.4, -2.8], "optB88-vdW": [-0.18, 2.13, -9.8, -5.9, -3.2], "RPBE": [0.21, 2.42, -12.9, -8.5, -5.4], "bonds_at_the_saddle": "C–O 1.77 Å", "log10_prefactor": 12.8}]}, "the_precursor_alone": {"about": "One dose and purge of the precursor on the clean face at 400 °C, in rev-vdW-DF2's simulation.", "gases_given_off_less_taken_up_per_nm2": {"H2(g)": 13, "CO(g)": 11, "Ru(acac)2(CO)2(g)": -1.9}, "left_on_each_nm2": {"C2*": 5.2, "C*": 0.55, "CHC*": 0.12, "CH*": 0.067}, "one_of_its_routes": "Ru(acac)2(CO)2(g) → Ru(s) + 6 CO(g) + 7 H2(g) + 3 C2*", "steps": [{"step": "Ru(acac)2(CO)2(g) → Ru(acac)2(CO)2*", "values": "as above"}, {"step": "Ru(acac)2(CO)2* → Ru(CH3C(O)CHC(CH2)O)(acac)(CO)2* + H*", "values": "as above"}, {"step": "Ru(CH3C(O)CHC(CH2)O)(acac)(CO)2* → Ru(acac)(CO)2* + CH3C(O)CHC(CH2)O*", "values": "as above"}, {"step": "Ru(acac)(CO)2* → Ru(acac)(CO)* + CO*", "values": "as above"}, {"step": "Ru(acac)(CO)* → Ru(acac)* + CO*", "values": "as above"}, {"step": "Ru(acac)* → Ru(CH3C(O)CHC(CH2)O)* + H*", "values": "as above"}, {"step": "Ru(CH3C(O)CHC(CH2)O)* → Ru* + CH3C(O)CHC(CH2)O*", "values": "as above"}, {"step": "CH3C(O)CHC(CH2)O* → CH2C(O)CHC(CH2)O* + H*", "times": "2", "values": "as above"}, {"step": "CH2C(O)CHC(CH2)O* → CH2C(O)CHC(CH)O* + H*", "times": "2", "values": "as above"}, {"step": "CH2C(O)CHC(CH)O* → CH2C(O)CHC(C)O* + H*", "times": "2", "values": "as above"}, {"step": "CH2C(O)CHC(C)O* → CH2C(CH)O* + CCO*", "times": "2", "values": "as above"}, {"step": "CH2C(CH)O* → CH2C(C)O* + H*", "times": "2", "values": "as above"}, {"step": "CH2C(C)O* → CCO* + CH2*", "times": "2", "values": "as above"}, {"step": "CCO* → CO* + C*", "times": "4", "values": "as above"}, {"step": "CO* → CO(g)", "times": "6", "values": "as above"}, {"step": "CH2* → CH* + H*", "times": "2", "values": "as above"}, {"step": "Ru* → Ru(s)", "values": "as above"}, {"step": "CH* + C* → CHC*", "times": "3", "values": "as above"}, {"step": "CHC* → C2* + H*", "times": "3", "values": "as above"}, {"step": "C* + H* → CH*", "values": "as above"}, {"step": "2 H* → H2*, with no saddle by assumption", "times": "7", "values": "as above"}, {"step": "H2* → H2(g)", "times": "7", "values": "as above"}]}, "by_thermodynamics": {"about": "Each reactant's most favourable overall reaction by itself or with the film, whatever its rate, among the calculated solids and this network's gases, by rev-vdW-DF2's free energy at 300 °C.", "Ru(acac)2(CO)2": {"reaction": "Ru(acac)2(CO)2(g) → Ru(s) + 11/2 C(s) + 3 CO2(g) + 7/2 CH4(g)", "electronic energy, and free energy at 200, 300 and 400 °C with each gas at 1 bar, in eV": {"rev-vdW-DF2": [-3.04, -6.67, -7.35, -8.02], "r²SCAN+rVV10": [-2.85, -6.47, -7.16, -7.82], "optB88-vdW": [-2.87, -6.49, -7.18, -7.85], "RPBE": [-3.36, -6.99, -7.67, -8.34]}, "agreement": "The functionals agree on the sign at 300 °C, where they differ by up to 0.51 eV, or 7% of its mean size."}, "H2O": "none"}, "decomposition_in_the_gas": {"method": "Single points in Gaussian bases in our DFT code, on PBE0-D3(BJ) structures, for the single steps that a search with the learned potential OrbMol-v2 found likeliest. Saddles have transition-state theory's rates, and bonds that break without one a ceiling, from rejoining at every collision. The rates are for 10 Pa of the vapour in 100 Pa of N2, and are forward ones alone, so less is lost where the products rejoin. Surfaces, chains and routes of several steps aren't counted, and can be far faster. Against 5 measured rates of silanes' and aluminium alkyls' eliminations at high pressure, the rates were off by a mean factor of 18.1 in ωB97M-V, 19.8 in PBE0-D3(BJ) and 86.0 in r²SCAN-D4. As free-energy barriers, in ωB97M-V, 8 differences between them of over 0.2 eV (0.68 on average) were 29% off, and 100% had the right sign. So ωB97M-V missed our pass mark (tenfold, with differences under 50% off and 85% right in sign). No transition metal's rate was checked, nor the slowing at low pressure. These rates aren't in the simulation.", "Ru(acac)2(CO)2": {"fastest_at_400_°C": "Ru(acac)2(CO)2 → Ru(acac)2(CO) + CO", "log10 of a ceiling on the calculated channels' forward rate per second at 200, 300 and 400 °C": {"ωB97M-V": [0.8, 3.8, 5.8], "PBE0-D3(BJ)": [-1.2, 2.2, 4.5], "r²SCAN-D4": [-3.8, 0.0, 2.6], "ωB97M(2)": [-1.1, 2.2, 4.6], "CCSD(T)": [-0.4, 2.8, 5.1]}}, "H2O": {"fastest_at_400_°C": "H2O → OH + H", "log10 of a ceiling on the calculated channels' forward rate per second at 200, 300 and 400 °C": {"ωB97M-V": [-45.4, -36.0, -29.4], "PBE0-D3(BJ)": [-44.1, -35.0, -28.5], "r²SCAN-D4": [-44.1, -34.9, -28.5], "ωB97M(2)": [-45.7, -36.3, -29.6], "CCSD(T)": [-45.7, -36.3, -29.6]}}}}, "simulated_growth": {"about": "Simulated every 25 °C. Growth is the metal's atoms a nm² in the last cycle, and counts from 0.15. It's unlimited, as in chemical vapour deposition, if it's over 30 or if a dose of the precursor by itself still deposits over a quarter as much after 200 to 1,900 s of it, on the shared steps, which lack any traps or routes that this cycle's add. That deposit may then still be changing, by tenfold or more. What one reactant deposits otherwise is named at about that share, and etching is a net loss of the metal. Such rates assume an endless supply of gas. Self-limited growth needn't be saturated, since the cycle may clear the residues that stop a reactant by itself. A window is where growth is self-limited, the metal's share of the deposit is within 9 at.% of the film's, the precursor doesn't go on depositing with its residues, and no foreign solid is named. One is named only if it's favoured at the end of every dose (in unlimited growth, of the precursor's), among the elements and the incomplete set of compounds, nearly all binary, that were calculated. The face also has to hold over one atom a nm² of each of its foreign elements, even if only in whole ligands, so a solid may be favoured within a window too. Of several, the one that gains most for each of its atoms is named, though another may be more stable. All four functionals put every checked deposition from a halide, a carbonyl or RuO4 too far uphill, by about half of its enthalpy's mean size, so a lack of growth, or etching, may be false even where they agree.", "doubt": "The precursor's carbon has no sink in the model's main runs, so any that stays shuts the face, and limits the growth by assumption. A lack of deposition by the precursor alone, or a window's upper end, is therefore no sign that it's stable. In the other limit, if its carbon can also become graphite with no barrier, which may be too easy, the precursor alone first goes on depositing at 175 °C in rev-vdW-DF2. Only bare C atoms and chains become graphite, so any other fragments can jam the face, and delay that by over 100 K. Whether rev-vdW-DF2 has a window rests on which adsorbates are assumed to crowd each other.", "rev-vdW-DF2": {"outcomes": {"50 to 200 °C": "no growth of Ru, with solid C favoured", "225 to 250 °C": "self-limited growth, with solid C favoured", "275 to 650 °C": "self-limited growth"}, "°C": [100, 150, 200, 250, 300, 350, 400], "Ru in a cycle": [0, 0, 0.087, 1.3, 2.3, 2.6, 2.9], "Ru from the precursor alone, with no sink for its carbon": [0, 0, 0, 0, 0, 0, 0], "Ru from the precursor alone, if its residues can form solids, and its carbon graphite, with no barrier": [0, 0.061, 2.5, 49, 460, 2900, 14000], "C left in broken ligands by its first dose": [12, 14, 18, 14, 12, 12, 11], "at_200_°C_where_the_cycles_give_no_growth": {"left_on_each_nm2": {"O*": 9.9, "CH*": 7.9, "CHC*": 2.0, "CCO*": 0.38}, "most_limiting_step": "OH* + C* → COH*, in the dose and purge of H2O. Its barrier on the bare face is 1.41 eV. Made ten times faster both ways, it raises the growth a few cycles later from 0.087 to 0.24, the most of 18 tried that pile up no residue. Over the last 20 of 200 more cycles the mean growth is 0.24 with that haste, and 0.087 without."}}, "r²SCAN+rVV10": {"outcomes": {"50 to 225 °C": "no growth of Ru, with solid C favoured", "250 to 275 °C": "self-limited growth, with solid C favoured", "300 to 650 °C": "self-limited growth"}, "°C": [100, 150, 200, 250, 300, 350, 400], "Ru in a cycle": [0, 0, 0.015, 0.38, 2.0, 2.7, 3.0], "Ru from the precursor alone, with no sink for its carbon": [0, 0, 0, 0, 0, 0, 0], "Ru from the precursor alone, if its residues can form solids, and its carbon graphite, with no barrier": [0, 0.011, 0.47, 11, 160, 1400, 8300], "C left in broken ligands by its first dose": [13, 12, 16, 16, 12, 12, 12], "at_225_°C_where_the_cycles_give_no_growth": {"left_on_each_nm2": {"O*": 12, "CH*": 7.4, "CHC*": 2.2, "CCO*": 0.53}, "most_limiting_step": "OH* + C* → COH*, in the dose and purge of H2O. Its barrier on the bare face is 1.58 eV. Made ten times faster both ways, it raises the growth a few cycles later from 0.079 to 0.34, the most of 21 tried that pile up no residue. Over the last 20 of 200 more cycles the mean growth is 0.34 with that haste, and 0.079 without."}}, "optB88-vdW": {"outcomes": {"50 to 200 °C": "no growth of Ru, with solid C favoured", "225 to 275 °C": "self-limited growth, with solid C favoured", "300 to 650 °C": "self-limited growth"}, "°C": [100, 150, 200, 250, 300, 350, 400], "Ru in a cycle": [0, 0, 0.091, 1.3, 2.3, 2.6, 2.9], "Ru from the precursor alone, with no sink for its carbon": [0, 0, 0, 0, 0, 0, 0], "Ru from the precursor alone, if its residues can form solids, and its carbon graphite, with no barrier": [0, 0.21, 8.0, 130, 960, 4900, 22000], "C left in broken ligands by its first dose": [12, 15, 17, 12, 12, 11, 11], "at_200_°C_where_the_cycles_give_no_growth": {"left_on_each_nm2": {"O*": 9.1, "CH*": 5.6, "CHC*": 2.3, "CCO*": 1.0}, "most_limiting_step": "OH* + C* → COH*, in the dose and purge of H2O. Its barrier on the bare face is 1.40 eV. Made ten times faster both ways, it raises the growth a few cycles later from 0.091 to 0.31, the most of 23 tried that pile up no residue. Over the last 20 of 200 more cycles the mean growth is 0.31 with that haste, and 0.091 without."}}, "RPBE": {"outcomes": {"50 to 650 °C": "no growth of Ru"}, "°C": [100, 150, 200, 250, 300, 350, 400], "Ru in a cycle": [0, 0, 0, 0, 0, 0, 0], "Ru from the precursor alone, with no sink for its carbon": [0, 0, 0, 0, 0, 0, 0], "Ru from the precursor alone, if its residues can form solids, and its carbon graphite, with no barrier": [0, 0, 0, 0, 0, 0, 0], "C left in broken ligands by its first dose": [0, 0, 0, 0, 0, 0, 0], "at_400_°C_where_the_cycles_give_no_growth": {"left_on_each_nm2": {"O*": 12}, "most_limiting_step": "Ru(acac)2(CO)2* → Ru(CH3C(O)CHC(CH2)O)(acac)(CO)2* + H*, in the dose and purge of Ru(acac)2(CO)2. Its barrier on the bare face is 0.06 eV. Made ten times faster both ways, it raises the growth a few cycles later from 1.2e-07 to 2.2e-07, the most of 6 tried that pile up no residue. Over the last 20 of 200 more cycles the mean growth is 2.2e-07 with that haste, and 1.2e-07 without."}}, "rev-vdW-DF2, if every adsorbate crowds every other": {"50 to 375 °C": "no growth of Ru, with solid C favoured", "400 to 425 °C": "self-limited growth, with solid C favoured", "450 to 575 °C": "no growth of Ru, with solid RuO2 favoured", "600 to 650 °C": "no growth of Ru"}}, "one_simulated_cycle": {"about": "Cycle 3 of rev-vdW-DF2's simulation at 350 °C, on each nm². Only the largest amounts are given.", "doses": [{"dose": "Ru(acac)2(CO)2", "gases_given_off_less_taken_up": {"H2(g)": 18, "CO(g)": 14, "CO2(g)": 6.1, "Ru(acac)2(CO)2(g)": -2.6, "H2O(g)": 0.031}, "left_after_its_purge": {"C2*": 3.9, "O*": 3.0, "C*": 0.96, "CHC*": 0.82, "CH*": 0.43}}, {"dose": "H2O", "gases_given_off_less_taken_up": {"H2(g)": 30, "H2O(g)": -29, "CO2(g)": 7.7, "CO(g)": 3.2}, "left_after_its_purge": {"O*": 14}}]}, "simulated_window_up_to_400_°C": {"rev-vdW-DF2": "275 to 400 °C", "r²SCAN+rVV10": "300 to 400 °C", "optB88-vdW": "300 to 400 °C", "RPBE": "none", "agreement": "The functionals disagree on whether there is one.", "rev-vdW-DF2, if every adsorbate crowds every other": "none", "what the precursor's own deposition leaves of each window if its carbon can also become graphite with no barrier": {"rev-vdW-DF2": "none", "r²SCAN+rVV10": "none", "optB88-vdW": "none"}, "caveat": "Within rev-vdW-DF2's window, a long dose of the precursor by itself favours solid C. It might go on decomposing on that solid, which the model can't show, so a real window may end far lower.", "solids_within_a_cycle": "At 350 °C rev-vdW-DF2 favours solid C after Ru(acac)2(CO)2, by 0.90 eV an atom; and RuO2 after H2O, by 0.19 eV an atom. The model keeps such atoms on top, for another dose to remove, so a real film may be less pure, or that solid.", "self-limited growth, without the window's other conditions": {"rev-vdW-DF2": "225 to 400 °C", "r²SCAN+rVV10": "250 to 400 °C", "optB88-vdW": "225 to 400 °C", "RPBE": "none"}}}